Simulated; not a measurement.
{"formula": "Na2Cr2SnSe6", "space_group": "C2/m", "property": "relaxed structure and formation energy", "method": {"name": "r²SCAN", "program": "dft", "known_error": "On compounds other than oxides and halides in our tests, it missed measured formation enthalpies by 0.06 eV per atom and volumes by 1.6% on average. Its competing phases and elements may have used any of our builds. Put on one zero, their energies agreed within 0.13 meV per atom in nine of ten, but about one magnetic run in fifty ended in another state."}, "notes": ["A learned potential took the relaxation's first steps, and DFT finished it. No distortion of lower symmetry was looked for, except any that an order of spins or orbitals brings, so the crystal may be unstable against one.", "The values with spin–orbit coupling rest on a further run, with no atom moved and the spins started along c. All the others leave it out.", "The hull is built from a list of measured and predicted phases of these elements, in the same method. Most of those were relaxed by a learned potential and then loosely by DFT, which in a few left the potential's cell as it was.", "In our tests the cohesive energies of 22 transition metals missed by 0.4 eV per atom on average, and a compound carries its elements' errors in proportion.", "A label such as Se1 counts that element's sites, in the structure's order.", "Our list of phases has no other structure of this formula, so none was compared.", "Its gap is called direct or indirect in the zone of the magnetic cell, which is twice as large as the crystal's primitive cell and folds its bands.", "With spin–orbit coupling a gap in r²SCAN is usually too narrow, so it needn't be nearer the real one than the gap without.", "r²SCAN can choose the wrong magnetic order, or give one to a crystal that really has none."], "caution": "Some of these results are doubtful; see the notes after them.", "structure": {"cell": {"a": 6.502, "b": 11.361, "c": 7.313, "beta": 106.62}, "sites": [["Na", "4g", 0, 0.1621, 0], ["Cr", "4h", 0, 0.3321, 0.5], ["Sn", "2c", 0, 0, 0.5], ["Se", "4i", 0.2802, 0, 0.2935], ["Se", "8j", 0.2403, 0.1754, 0.7047]], "relaxed_in": "r²SCAN", "before_relaxation": {"source": "a calculated one from the Alexandria database", "space_group": "C2/m", "cell": {"a": 6.527, "b": 11.469, "c": 7.401, "beta": 106.52}, "sites": [["Na", "4g", 0, 0.1617, 0], ["Cr", "4h", 0, 0.3321, 0.5], ["Sn", "2c", 0, 0, 0.5], ["Se", "4i", 0.285, 0, 0.2965], ["Se", "8j", 0.2404, 0.1769, 0.7025]]}}, "values": {"formation_energy_eV_per_atom": -0.933, "energy_above_hull_meV_per_atom": 0, "cohesive_energy_eV_per_atom": 3.44, "band_gap_eV": 1.31, "gap_is_direct": false, "least_direct_gap_eV": 1.49, "density_g_per_cm3": 4.76, "volume_Å3_per_atom": 23.53, "magnetic_order": "antiferromagnetic", "kind_of_order_is_decided_in_this_method": true, "net_moment_μB_per_formula_unit": 0.0, "formation_energy_with_spin_orbit_eV_per_atom": -0.931, "band_gap_with_spin_orbit_eV": 1.18, "dimensions_of_bonding": 3, "is_polar": false, "nearest_neighbours_Å": {"Cr–Se": 2.55, "Sn–Se": 2.68, "Na–Se": 2.97}, "neighbours": {"Na": "6 Se (2 at 2.97 and 4 at 3.01 Å) [NaSe₆ octahedron, angles 76 to 105°]", "Cr": "6 Se (2 at 2.55, 2 at 2.56 and 2 at 2.59 Å) [CrSe₆ octahedron, angles 85 to 92°]", "Sn": "6 Se (2 at 2.68 and 4 at 2.70 Å) [SnSe₆ octahedron, angles 85 to 95°]", "Se1": "2 Cr at 2.59 Å, 1 Sn at 2.68 Å and 2 Na at 3.01 Å", "Se2": "2 Cr at 2.55 and 2.56 Å, 1 Sn at 2.70 Å and 2 Na at 2.97 and 3.01 Å"}, "shortest_distances_of_other_pairs_Å": {"Na–Na": 3.68, "Cr–Cr": 3.75, "Cr–Sn": 3.77}, "lowest_mixture_of_other_formulas": [{"formula": "Na3Cr3SnSe8", "space_group": "R-3m", "share_of_atoms": 0.909, "formation_energy_eV_per_atom": -0.977, "structure_is_from": "Alexandria"}, {"formula": "SnSe2", "space_group": "P-3m1", "share_of_atoms": 0.091, "formation_energy_eV_per_atom": -0.426, "structure_is_from": "the Materials Project"}], "energy_above_that_mixture_meV_per_atom": -6}, "notes_on_the_results": {"notes": ["Through its 6 Se, Na shares edges with 3 Na, 4 Cr and 2 Sn, and corners with 4 Cr and 2 Sn. Through its 6 Se, Cr shares edges with 4 Na, 3 Cr and 3 Sn, and corners with 4 Na. Through its 6 Se, Sn shares edges with 4 Na and 6 Cr, and corners with 4 Na.", "The formation energy is relative to bcc Na, antiferromagnetic bcc Cr, grey Sn and trigonal Se.", "The relaxed crystal is itself among the listed phases, one from Alexandria.", "Its band edges weren't searched for again with spin–orbit coupling, so its gap with that may be too wide.", "Without a U, the gap in r²SCAN of a compound with moments on an open d shell can be several times too narrow."]}, "run_times": {"relaxation_and_ground_state": ["The learned potential PET-OMat, first guess at the structure, which DFT may not use (11 atoms): 10 s on 4 vCPUs (AMD EPYC).", "r²SCAN single point, 6 runs (11 atoms): from 6 s (48 k-points, light settings) to 56 s (4×4×4 k-mesh, spin-polarised, light settings) on 4 vCPUs, summing to 1.8 min.", "r²SCAN single point, 14 runs (spin-polarised): from 7 s (22 atoms, 24 k-points, light settings) to 25 s (22 atoms, 80 k-points) on 16 vCPUs (AMD EPYC), summing to 2.6 min.", "r²SCAN relaxation, 2 runs (80 k-points, spin-polarised): 14 s (11 atoms, 5 steps) and 31 s (22 atoms, 4 steps) on 16 vCPUs (AMD EPYC).", "r²SCAN single point with band energies, 4 runs (22 atoms, spin-polarised): from 15 s (12 k-points, bands at 14 k-points) to 41 s (80 k-points, bands at 59 k-points) on 16 vCPUs (AMD EPYC), summing to 99 s.", "r²SCAN+SOC single point with band energies (22 atoms, 12 k-points, bands at 14 k-points): 59 s on 16 vCPUs (AMD EPYC).", "Together these used 1.7 vCPU-hours."]}}